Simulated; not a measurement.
{"formula": "YMgAu2", "space_group": "Fm-3m", "property": "surface energy and work function", "of": {"face": "(1 0 0)", "terminations": ["YMg, with 2 Au at 1.72 Å beneath it as cut", "2 Au, with YMg at 1.72 Å beneath it as cut"]}, "method": {"name": "r²SCAN on a slab", "program": "dft", "known_error": "In our r²SCAN tests, work functions were 0.2 eV too low on average and up to 0.7 (37 faces of 16 crystals), and five elements' mean surface energies within 21% of measurement; compounds' are untested."}, "notes": ["The surface stress is rough: in our test on one face of a metal, it went from 0.8 to 1.9 N/m with the mesh and the thickness.", "The cut breaks 16.8 Mg–Au (2.99 Å), 16.8 Y–Au (2.99 Å), 8.4 Au–Au (3.45 Å) and 8.4 Y–Mg (3.45 Å) bonds per nm², for the two new faces together.", "The slab's two sides differ, so its energy and stress are their means, and any pair of numbers is in the order of the terminations.", "The slab is bare and stoichiometric. A learned potential (PET-OMat) chose its cut and starting positions, from which r²SCAN relaxed it, with its middle held. A reconstruction may have been missed, and no other thickness was tried.", "The values leave out spin–orbit coupling."], "caution": "The crystal's structure or ground state is in some doubt; see the notes after the results.", "structure": {"cell": {"a": 6.897}, "sites": [["Y", "4a", 0, 0, 0], ["Mg", "4b", 0.5, 0.5, 0.5], ["Au", "8c", 0.25, 0.25, 0.25]], "relaxed_in": "r²SCAN", "starting_structure": "a calculated one from the Materials Project", "slab": {"atoms": 20, "thickness_A": 17.2, "surface_cell": {"a": 4.88, "b": 4.88, "gamma": 90.0}}}, "values": {"mean_surface_energy_J_per_m2": 1.28, "work_function_eV": [3.25, 4.4], "mean_tensile_surface_stress_averaged_over_directions_N_per_m": 0.7, "outer_atoms_move_out_from_slab_middle_A": [{"Y": -0.06, "Mg": -0.19}, {"Au": -0.14}]}, "ground_state": {"method": "r²SCAN", "program": "dft", "energy_above_hull_meV_per_atom": 9, "magnetic_order": "none"}, "notes_on_the_results": {"notes": ["Another cut of this face gives 1.27 J/m².", "The remaining notes are on the crystal's structure and ground state.", "The crystal lies 9 meV per atom above another structure of this formula, one from OQMD in space group P6_3/mmc."]}, "run_times": {"this_property": ["The learned potential PET-OMat, first guess at the structure, which DFT may not use (4 atoms): 7 s on 4 vCPUs (Intel Xeon).", "The learned potential PET-OMat, screening and relaxations of candidate slabs, 3 runs (at most 112 atoms): from 39 s (1 face) to 74 s (8 faces) on 16 vCPUs (AMD EPYC), summing to 2.6 min.", "r²SCAN relaxation in a fixed cell, 5 runs (cell with vacuum): from 10 s (16 atoms, 64 k-points, 4 steps) to 43 s (32 atoms, 40 k-points, 4 steps) on 16 vCPUs, summing to 2.3 min.", "r²SCAN single point, 6 runs: from 16 s (16 atoms, 144 k-points, cell with vacuum) to 42 s (32 atoms, 84 k-points, cell with vacuum) on 16 vCPUs (AMD EPYC), summing to 2.8 min.", "r²SCAN single point, 3 runs (4 atoms): from 29 s (2,448 k-points) to 60 s (2,592 k-points) on 4 vCPUs (AMD EPYC), summing to 2.0 min.", "Together these used 2.2 vCPU-hours.", "These runs were for 5 cuts of its faces together."]}}